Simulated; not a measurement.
{"formula": "TlScMo2O8", "space_group": "P-3m1", "property": "surface energy and band edges", "of": {"face": "(1 0 -1 0)", "termination": "O (out of MoO2), with MoO (out of MoO2) at 1.69 Å and 2 O at 2.53 Å beneath it as cut"}, "method": {"name": "r²SCAN on a slab, with HSE06 for the band edges that are marked so", "program": "dft", "known_error": "In our tests on ten faces, ionisation energies were on average 0.4 eV off in HSE06 and 0.8 in r²SCAN, and up to 1.1 and 1.7 too low (MgO), and seven faces' affinities 0.3 and 0.4 eV off on average, and up to 0.9 and 1.2; the surface energy is untested."}, "notes": ["The band edges are the crystal's own, and leave out the face's states in the gap.", "The cut isn't flat, but goes round some atoms.", "The cut breaks 9.3 Tl–O (2.97 to 3.36 Å) and 4.6 Sc–O (2.09 Å) bonds per nm², for the two new faces together.", "The slab is bare and stoichiometric. A learned potential (PET-OMat) chose its cut and starting positions, from which r²SCAN relaxed it, with its middle held. A reconstruction may have been missed.", "The remaining notes are on the crystal's structure and ground state.", "A real form can lie above another if it is made at high pressure or temperature. DFT can also misrank two forms, as r²SCAN puts rutile above anatase, and hcp Co above bcc.", "In a wide-gap oxide of Ti, V, Nb, Ta, Mo or W, the gap in r²SCAN is typically 0 to 15% below the measured edge of absorption, by our tests."], "caution": "The crystal's structure or ground state is in some doubt; see the notes after the results.", "values": {"surface_energy_J_per_m2": 0.54, "ionisation_energy_eV": 9.26, "electron_affinity_eV": 5.34, "ionisation_energy_hse06_eV": 9.85, "electron_affinity_hse06_eV": 5.04, "gap_at_face_eV": 3.15, "filled_surface_states_above_valence_top_eV": 0.78, "tensile_surface_stress_averaged_over_directions_N_per_m": 0.3, "outer_atoms_move_out_from_slab_middle_A": {"O": -0.12}}, "structure": {"cell": {"a": 5.815, "c": 7.42}, "sites": [["Tl", "1a", 0, 0, 0], ["Sc", "1b", 0, 0, 0.5], ["Mo", "2d", "1/3", "2/3", 0.2545], ["O", "2d", "1/3", "2/3", 0.0225], ["O", "6i", 0.1658, 0.8342, 0.3311]], "relaxed_in": "r²SCAN", "starting_structure": "a calculated one from the Materials Project", "slab": {"atoms": 48, "thickness_A": 20.1, "surface_cell": {"a": 5.82, "b": 7.42, "gamma": 90.0}}}, "ground_state": {"method": "r²SCAN", "program": "dft", "energy_above_hull_meV_per_atom": 7, "magnetic_order": "none"}, "notes_on_the_results": {"notes": ["The values leave out spin–orbit coupling, which takes the crystal's gap from 3.93 to 3.90 eV, and can move both band edges.", "The remaining notes are on the crystal's structure and ground state.", "The crystal lies 7 meV per atom above another structure of this formula, one from the Materials Project in space group Pnma."]}, "run_times": {"this_property": ["The learned potential PET-OMat, first guess at the structure, which DFT may not use (12 atoms): 11 s on 4 vCPUs (AMD EPYC).", "The learned potential PET-OMat, screening and relaxations of candidate slabs, 4 runs (at most 128 atoms): from 2.7 min (1 face) to 11 min (12 faces) on 16 vCPUs (AMD EPYC), summing to 22 min.", "r²SCAN relaxation in a fixed cell, 6 runs (cell with vacuum): from 26 s (48 atoms, 6 k-points, 6 steps) to 62 s (72 atoms, 6 k-points, 11 steps) on 16 vCPUs (AMD EPYC), summing to 3.6 min.", "r²SCAN single point, 8 runs (cell with vacuum): from 12 s (36 atoms, 12 k-points) to 88 s (96 atoms, 8 k-points) on 16 vCPUs (AMD EPYC), summing to 4.0 min.", "r²SCAN single point, 6 runs: from 11 s (12 atoms, 72 k-points) to 24 s (48 atoms, 3 k-points, cell with vacuum) on 4 vCPUs (AMD EPYC), summing to 1.7 min.", "r²SCAN single point with band energies, 3 runs (cell with vacuum): from 34 s (48 atoms, 12 k-points, bands at 22 k-points) to 80 s (72 atoms, 8 k-points, bands at 18 k-points) on 16 vCPUs (AMD EPYC), summing to 3.1 min.", "r²SCAN single point with band energies (12 atoms, 36 k-points, bands at 1 k-point): 7 s on 4 vCPUs (AMD EPYC).", "HSE06 single point with band energies (12 atoms, 36 k-points, bands at 2 k-points): 16 s on 16 vCPUs (AMD EPYC).", "HSE06 single point, 3 runs (cell with vacuum): from 36 s (36 atoms, 6 k-points) to 69 s (48 atoms, 6 k-points) on 16 vCPUs (AMD EPYC), summing to 2.5 min.", "Together these used 9.6 vCPU-hours.", "These runs were for 4 cuts of its faces together."]}}